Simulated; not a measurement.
{"step": "H2O* → OH* + H*", "covered_by": "dmpd*, 2 in the cell, or 1.3 a nm²", "abbreviations": {"dmpd": "2,4-dimethylpentadienyl, C7H11"}, "face": "Ru(0001)", "about": "Part of a network of reactions for the thermal atomic layer deposition of Ru on itself. The slab was cut from the crystal at rev-vdW-DF2's lattice (a = 2.711, c = 4.276 Å), and is 6.4 Å thick, with its lowest 50% of atoms held. In rev-vdW-DF2's tests of this slab with Cl, CO and an adatom, a finer k-mesh than the energies' moved an energy of adsorption by up to 0.01 eV (0.5%), a wider cell (where the site was the same) by 0.01 eV (0.6%), and more held layers by 0.07 eV (3.3%), where the percentages are of those energies' mean size.", "method": "Plane-wave PAW DFT in our DFT code. rev-vdW-DF2 made the structures and vibrations, from starts that learned potentials proposed, and r²SCAN+rVV10, optB88-vdW and RPBE are single points on those structures. optB88-vdW is close kin to rev-vdW-DF2, so their agreement shows little. RPBE has no dispersion, so it binds large fragments too weakly, to the slab and to each other. A star marks what is adsorbed. Energies are electronic, with no zero-point energy unless they say so. PET-MAD ran with D3 dispersion. The slab is Ru100, with its lowest 50 atoms held, in a cell of 1.59 nm² by 25 Å, with a dipole correction. Its k-mesh is 2×2 shifted for structures and 3×3 shifted for energies, which are extrapolated from a Gaussian smearing of 0.2 eV. Each energy had a search for lower electronic states. rev-vdW-DF2's also tested for a magnet, and the other methods have spin only where it found one. In a bond or a structure the slab's atoms are marked (s) and the layer's (l), and z is from the slab's highest atom under the layer alone. Atoms count as bonded within 1.22 times the sum of their covalent radii plus 0.1 Å, and hollows of different stacking aren't told apart. Wavenumbers are with the slab held still, so by the reduced mass the stretch of a bond to one of its atoms is too low, by up to about half where that atom is much the lighter. The layer is held still too, so the stretch of a heavy atom's bond to one of its light atoms can be several times too low. The layer's copies are spectators, and whatever the equation names is added to them. Every structure has that same count, which stay whole on the slab but are arranged anew, and its energy is taken against the layer alone, as its own search arranged it, which needn't be the lowest way. What is added can squeeze the spectators into the rest of a small cell, which can cost more than on a wide face at this coverage. Only a metal atom that is added, bare or in a complex, may bond to spectators, and not if one of its ligands is their like. Any other bond to one counts as another species, and so as another step. Whether such a layer would form, or last at a process's temperature, isn't tested here. Each reactant and product is at its lowest found, in a cell of its own with the whole layer.", "the_layer_alone_in_rev-vdW-DF2": {"copies_by_their_bonds": {"C to 1 Ru (×3); C to 3 Ru (×2); H to 1 Ru": 2}}, "search": "The learned potential PET-MAD began 18 scans and 40 guesses with the bonds half made, tried tops in 64 further arrangements of the spectators, and refined the lowest. DFT tried 3 of its lowest paths, and a lower one may exist. Moves between sites, of the spectators too, are taken to be faster than the step.", "known_errors": ["Against 15 barriers of small molecules on Ru, Rh, Ir and NiAl, derived from measurements (three are those of functionals that match molecular beams, one of them RPBE), the mean absolute error was 0.41 eV (46% of the mean size) in rev-vdW-DF2, 0.50 (55%) in r²SCAN+rVV10, 0.35 (39%) in optB88-vdW and 0.16 (18%) in RPBE. On average rev-vdW-DF2 put the 7 from the gas 0.56 eV (77%) too low, the 5 splittings on the surface 0.29 eV (31%) too low and the 3 recombinations 0.28 eV (22%) too high. In rev-vdW-DF2, 29 differences between them of over 0.2 eV (0.87 on average) were 58% off, and 86% had the right sign. So rev-vdW-DF2 missed our pass mark (0.2 eV and 25%, with differences under 50% off and 85% right in sign). RPBE met it. Trends between faces are barely tested. No measured case had a halogen, a precursor or a large ligand, or was on Mo or a silicide.", "That check is of clean faces. Among spectators only two values were checked, water's binding among O on Ru and CO's barrier to burning among O on Rh (with 0.44 of a layer, against the measured 0.5), and the mean absolute error was 0.18 eV (20% of the mean size) in rev-vdW-DF2, 0.33 (37%) in r²SCAN+rVV10, 0.18 (21%) in optB88-vdW and 0.27 (30%) in RPBE. These are too few for a pass.", "A lower arrangement may exist. A fragment that is no step's reactant has seldom had such a start.", "Of 161 random states and tops on covered faces, a search twice as long from another seed found one lower by over 0.1 eV for 29 (18%), by 1.12 eV at most, and only a higher one for 25. It found one for 1 of the 2 that had none.", "In 14 random cases with no spin in the narrower cells, VASP's r²SCAN+rVV10 gave the saddles' heights over their two ends within 0.008 eV of this program's on average (1.0% of their mean size), and 0.04 eV at worst."], "outcome": "The top is a saddle that was converged on DFT's forces, with a negative curvature along its mode. DFT relaxations from its two sides gave the structures before and after it. Those could stop at 0.05 eV/Å, so either may be a shelf and no true minimum.", "top_above_the_reactants_eV": {"covered": {"rev-vdW-DF2": 0.64, "r²SCAN+rVV10": 0.67, "optB88-vdW": 0.7, "RPBE": 0.75, "range": "0.11 eV, 16% of their mean size (0.06 eV without RPBE)"}, "clean": {"rev-vdW-DF2": 0.81, "r²SCAN+rVV10": 0.87, "optB88-vdW": 0.84, "RPBE": 0.89}}, "top_above_the_free_molecule_eV": {"covered": {"rev-vdW-DF2": 0.12, "r²SCAN+rVV10": 0.02, "optB88-vdW": 0.17, "RPBE": 0.66, "range": "0.64 eV, 264% of their mean size (0.15 eV without RPBE)", "signs": "too near zero to tell"}, "clean": {"rev-vdW-DF2": 0.2, "r²SCAN+rVV10": 0.12, "optB88-vdW": 0.23, "RPBE": 0.72}}, "top_above_the_products_eV": {"covered": {"rev-vdW-DF2": 1.08, "r²SCAN+rVV10": 1.16, "optB88-vdW": 1.13, "RPBE": 0.97, "range": "0.19 eV, 18% of their mean size (0.08 eV without RPBE)"}, "clean": {"rev-vdW-DF2": 1.34, "r²SCAN+rVV10": 1.49, "optB88-vdW": 1.33, "RPBE": 1.17}}, "reaction_energy_eV": {"covered": {"rev-vdW-DF2": -0.44, "r²SCAN+rVV10": -0.49, "optB88-vdW": -0.43, "RPBE": -0.22, "range": "0.27 eV, 68% of their mean size (0.06 eV without RPBE)", "signs": "agree"}, "clean": {"rev-vdW-DF2": -0.53, "r²SCAN+rVV10": -0.62, "optB88-vdW": -0.49, "RPBE": -0.28}}, "rise_of_the_top_from_the_clean_face_eV": {"rev-vdW-DF2": -0.08, "r²SCAN+rVV10": -0.1, "optB88-vdW": -0.06, "RPBE": -0.05, "range": "0.05 eV, of values near zero (0.04 eV without RPBE)", "signs": "agree"}, "rates": {"about": "By transition-state theory, at kT/h over the highest in free energy of the top and the two sides, with no tunnelling, diffusion or count of equivalent paths. Where two fragments meet, a constant is per site, and is to be multiplied by both coverages. The adsorbate's atoms vibrate harmonically on a rigid slab, with imaginary modes and those under 50 cm⁻¹ raised to that, which understates the entropy of what is loosely bound. They leave out the layer's own vibrations and the entropy of its arrangements.", "°C": [200, 300, 400], "forward": {"rev-vdW-DF2_zero_point_change_to_the_top_eV": -0.2, "rev-vdW-DF2_prefactor_over_the_top_at_300_°C_per_s": "1.1e+12", "log10_rate_constant_per_s": {"rev-vdW-DF2": [7.3, 8.1, 8.7], "r²SCAN+rVV10": [7.0, 7.9, 8.6], "optB88-vdW": [6.7, 7.6, 8.3], "RPBE": [6.1, 7.2, 7.9], "range": [1.2, 0.9, 0.8], "range_without_RPBE": [0.6, 0.5, 0.4]}}, "backward": {"rev-vdW-DF2_zero_point_change_to_the_top_eV": -0.06, "rev-vdW-DF2_prefactor_over_the_top_at_300_°C_per_s": "1.5e+13", "log10_rate_constant_per_s": {"rev-vdW-DF2": [2.2, 4.1, 5.5], "r²SCAN+rVV10": [1.4, 3.5, 5.0], "optB88-vdW": [1.7, 3.7, 5.2], "RPBE": [3.4, 5.2, 6.4], "range": [2.0, 1.7, 1.4], "range_without_RPBE": [0.8, 0.6, 0.5]}}, "from_the_gas": {"about": "Of an ideal gas that is trapped at every collision, and then either leaves or takes this step, on 15 sites a nm². It assumes a free way to where the path begins, which may be a ready hole in the layer, so the real chance may be orders of magnitude lower.", "collisions_per_site_and_s_at_10_Pa": [19000.0, 17000.0, 16000.0], "log10_chance_per_collision_if_the_way_in_is_free": {"rev-vdW-DF2": [-2.7, -2.6, -2.6], "r²SCAN+rVV10": [-1.7, -1.8, -1.8], "optB88-vdW": [-3.2, -3.1, -2.9], "RPBE": [-8.5, -7.5, -6.7], "range": [6.8, 5.7, 4.9], "range_without_RPBE": [1.5, 1.3, 1.1]}}}, "in_rev-vdW-DF2": {"apart": {"H2O*": "O to 1 Ru", "H*": "H to 3 Ru", "OH*": "O to 3 Ru"}, "along_the_path": {"before": {"eV_against_the_top_on_the_structures_mesh": -0.66, "parting_O1–H2_Å": 0.98, "bonded": "O to 1 Ru"}, "top": {"eV_against_the_top_on_the_structures_mesh": 0.0, "parting_O1–H2_Å": 1.45, "bonded": "O to 1 Ru; H to 1 Ru"}, "after": {"eV_against_the_top_on_the_structures_mesh": -1.02, "parting_O1–H2_Å": 2.96, "bonded": "O to 2 Ru; H to 3 Ru"}}, "at_the_top": {"bonds_to_the_slab_Å": {"O1–Ru(s)": [2.15], "H2–Ru(s)": [1.95]}, "own_bonds_Å": {"O1–H3": 0.98}, "bader_charge_e": -0.41, "bader_charges_e": {"O1": -1.02, "H2": 0.09, "H3": 0.52}, "work_function_eV": {"the_layer_alone": 3.85, "with_it": 3.88}, "wavenumbers_cm-1": "1103i 140 163 358 362 659 770 896 3586", "to_the_nearest_spectators_Å": ["H2–H(l) 2.47", "O1–C(l) 3.23"], "structure_Å": "O1 0.00 0.00 2.00; H2 -0.03 1.20 1.19; H3 0.93 -0.03 2.31; Ru(s) 0.08 -0.36 -0.12; Ru(s) -1.26 2.00 -0.09; H(l) -1.99 2.38 2.11; C(l) -2.63 -1.84 1.60"}}, "notes": ["Some of the clean face's values are from a cell of another width."], "doubts": ["The barrier to getting through the layer from the gas has no estimate here, and may be what limits this step."], "run_times": ["a search for a fragment's layers with the learned potential PET-MAD (244 atoms): 5,777 s on 16 vCPUs (AMD EPYC).", "anneals by molecular dynamics, and relaxations with a learned potential, and not DFT (136 atoms): 109 s on one shared H100.", "relaxations with a learned potential, and not DFT (136 atoms): 1 s on one shared H100.", "rev-vdW-DF2 relaxation of a slab in our DFT code, 4 runs (136 atoms): 282 to 364 s each on 16 vCPUs (AMD EPYC).", "rev-vdW-DF2 single point on a slab in our DFT code, with a search for lower electronic states, 4 runs (136 to 139 atoms): 92 to 1,182 s each on 16 vCPUs (AMD EPYC, Intel Xeon).", "a search for a fragment's poses with the learned potential PET-MAD (103 atoms): 114 s on 16 vCPUs (AMD EPYC).", "a search for a step's saddles with the learned potential PET-MAD, 2 runs (103 to 139 atoms): 1,314 to 1,408 s each on 16 vCPUs (AMD EPYC, Intel Xeon).", "a search for a fragment's poses among spectators with the learned potential PET-MAD (139 atoms): 813 s on 16 vCPUs (Intel Xeon).", "rev-vdW-DF2 search for a saddle and its ends in our DFT code, with the learned potential PET-MAD choosing the steps (139 atoms): 2,329 s on 16 vCPUs (AMD EPYC).", "r²SCAN+rVV10 single point on a slab in our DFT code, with a search for lower electronic states, 2 runs (136 to 139 atoms): 489 to 555 s each on 16 vCPUs (AMD EPYC).", "optB88-vdW single point on a slab in our DFT code, with a search for lower electronic states, 2 runs (136 to 139 atoms): 145 to 434 s each on 16 vCPUs (AMD EPYC, Intel Xeon).", "RPBE single point on a slab in our DFT code, with a search for lower electronic states, 2 runs (136 to 139 atoms): 87 to 117 s each on 16 vCPUs (AMD EPYC).", "rev-vdW-DF2 force constants of an adsorbate by finite differences in our DFT code (139 atoms): 1,255 s on 16 vCPUs (Intel Xeon)."]}